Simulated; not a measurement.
{"formula": "YRu2Al10", "space_group": "Cmcm", "property": "Mössbauer parameters", "of": {"nucleus": "99Ru"}, "method": {"name": "r²SCAN", "program": "dft", "known_error": "In our tests its isomer shifts missed 11 measured ones by 0.06 mm/s on average, of a range of 1.9."}, "notes": ["The parameters are for atoms at rest. Velocities are for the γ ray of 89.4 keV. The coupling is eQVzz, for the excited level's tabulated quadrupole moment Q of +231 mb (Stone, IAEA, INDC(NDS)-0833, 2021).", "The isomer shift is against Ru metal, from the density at the nucleus by a straight line that is fitted to the measured shifts of 11 sites. Four of those are complex ions, which we calculated in salts of our own choice. We haven't compared this nucleus's calculated couplings with measured ones."], "caution": "Some of these results are doubtful; see the notes after them.", "structure": {"cell": {"a": 9.028, "b": 10.202, "c": 9.081}, "sites": [["Y", "4c", 0, 0.1269, 0.25], ["Ru", "8d", 0.25, 0.25, 0], ["Al", "8e", 0.2263, 0, 0], ["Al", "8f", 0, 0.158, 0.6002], ["Al", "8f", 0, 0.3769, 0.0499], ["Al", "8g", 0.1498, 0.6305, 0.25], ["Al", "8g", 0.2252, 0.3646, 0.25]], "relaxed_in": "r²SCAN", "starting_structure": "a calculated one from the Materials Project"}, "values": {"sites": {"Ru": {"isomer_shift_mm_per_s": -0.33, "quadrupole_coupling_mm_per_s": 0.15, "Vzz_1e21_V_per_m2": 1.9, "asymmetry": 0.38, "Vzz_axis": "at 25° to its shortest bond (to Al)"}}}, "ground_state": {"method": "r²SCAN", "program": "dft", "energy_above_hull_meV_per_atom": 0, "magnetic_order": "none"}, "notes_on_the_results": {"notes": ["At Ru, a coarser mesh of k-points changes the quadrupole coupling by 0.01 mm/s.", "By Löwdin's projections, Ru's d orbitals hold 7.69 electrons, and dxy + dx²−y² − (dxz + dyz)/2 − dz² is +0.01, with z along the axis of Vzz. These counts move charge from anions to cations, so they compare only between sites with like neighbours, and to about 0.03 electron. A positive imbalance makes Vzz more positive, but uneven p orbitals, which aren't counted, often outweigh it."]}, "run_times": {"this_property": ["r²SCAN single point with electric field gradients, 2 runs (26 atoms): 11 s (128 k-points) and 13 s (256 k-points) on 16 vCPUs (AMD EPYC).", "r²SCAN single point (26 atoms, 240 k-points): 18 s on 16 vCPUs (AMD EPYC).", "Together these used 11 vCPU-minutes."]}}